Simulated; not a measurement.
{"formula": "Hf3SnO8", "space_group": "P2", "property": "band gap", "method": {"name": "HSE06, without phonons or spin–orbit coupling, but for the values that name the coupling", "program": "dft"}, "notes": ["The change that spin–orbit coupling makes to the gap is from HSE06 made self-consistent with it.", "Coordinates of k are in the reciprocal axes of the conventional cell."], "values": {"band_gap_eV": 5.51, "gap_type": "indirect", "valence_top_at": "Γ", "conduction_bottom_at": "zone-boundary point k = (0, 0, 0.5)", "least_direct_gap_eV": 5.63, "least_direct_gap_at": "zone-boundary point k = (0, 0, 0.5)", "band_gap_with_spin_orbit_eV": 5.51, "least_direct_gap_with_spin_orbit_eV": 5.63}, "structure": {"cell": {"a": 4.882, "b": 5.728, "c": 5.217, "beta": 90.51}, "sites": [["Hf", "1a", 0, 0, 0], ["Hf", "1b", 0, 0.6424, 0.5], ["Hf", "1c", 0.5, 0.4998, 0], ["Sn", "1d", 0.5, 0.1474, 0.5], ["O", "2e", 0.2208, 0.7115, 0.83], ["O", "2e", 0.231, 0.9239, 0.329], ["O", "2e", 0.2729, 0.4225, 0.3251], ["O", "2e", 0.2752, 0.2105, 0.8249]], "relaxed_in": "r²SCAN", "starting_structure": "a calculated one from the Materials Project"}, "ground_state": {"method": "r²SCAN", "program": "dft", "energy_above_hull_meV_per_atom": 34, "band_gap_eV": 4.41, "band_gap_with_spin_orbit_eV": 4.41, "magnetic_order": "none"}, "notes_on_the_results": {"on_the_method": {"known_error": "In our tests on crystals other than halides to which it gave 4 to 6 eV, HSE06 missed 14 measured band gaps by 0.4 eV on average, nearly always too narrow, and 28 edges of absorption by as much, either way."}}, "run_times": {"this_property": ["HSE06 single point with band energies, 2 runs (12 atoms, 36 k-points): 11 s (bands at 1 k-point) and 15 s (bands at 2 k-points) on 16 vCPUs (AMD EPYC).", "HSE06+SOC single point with band energies (12 atoms, 36 k-points, bands at 1 k-point): 95 s on 16 vCPUs (AMD EPYC).", "Together these used 32 vCPU-minutes."]}}